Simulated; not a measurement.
{"formula": "MnNi2Ir", "space_group": "I-4m2", "property": "optical response and colour of a metal", "method": {"name": "r²SCAN", "program": "dft", "known_error": "In our tests on 21 metals, its reflectance near 633 nm missed the measured one by 4 percentage points in the median, but by 19 to 28 in copper, TiN and AuAl₂, and in an earlier test by 38 in VN."}, "notes": ["The spectrum is that of independent particles, without local fields or spin–orbit coupling. The free electrons' damping isn't calculated, but taken as 0.1 eV. The transitions between bands are smeared by 0.1 eV, and their lifetimes, which would smooth peaks and dips, are left out.", "A reflectance is a flat surface's at normal incidence, and the colour is that of its mirror reflection in daylight. They and ε are means over polarisations. The film is free-standing and has that mean ε, and the sunlight is AM1.5G. The sphere is far smaller than the wavelength, and a value for a range is a mean over photon energy. The dip is the lowest clear local minimum from 390 to 750 nm, and its place is only rough.", "These are the figures of the magnetic order that is given, and can change much with that order. The plasma energy and colour can be far off if the moments are false.", "The lowest plasmon is taken as the first energy at which ε₁ rises through zero with an ε₂ under 2, or under 5 if that zero is sharp. The strongest peak of energy loss can lie far higher. Over 8 eV ε₁ often grazes zero, so the plasmon can be many eV wide, and another zero could have counted. Its energy hasn't been tested against measurement.", "The remaining notes are on the crystal's structure and ground state.", "r²SCAN can give a metal moments that are too large, or that the real one lacks, and can choose the wrong order."], "values": {"unscreened_plasma_energy_of_free_electrons_eV": 3.5, "least_unscreened_plasma_energy_over_polarisations_eV": 2.71, "polarisation_of_plasmon_and_onset": "across c", "lowest_plasmon_eV": 23.11, "interband_onset_eV": null, "reflectance_percent": {"450 nm": 65, "550 nm": 66, "633 nm": 63, "650 nm": 62}, "permittivity_at_633_nm": {"ε1": -0.16, "ε2": 36}, "dip_in_reflectance": {"wavelength_nm": 690, "reflectance_percent": 61}, "interband_ε2": {"0.5 eV": 153, "0.75 eV": 94, "1 eV": 59, "1.25 eV": 44, "1.5 eV": 34, "2 eV": 37, "3 eV": 20, "5 eV": 6.1}, "plasmonic_quality_−ε1/ε2_at_633_nm": 0.0, "colour_CIELAB": {"L*": 85, "a*": -1, "b*": 0, "C*": 1}, "sunlight_absorbed_by_an_opaque_piece_percent": 32, "daylight_through_a_10_nm_film_percent": 12, "width_of_hyperbolic_range_eV": 0.0, "absorption_of_a_small_sphere_in_water_um2_per_um3": {"400 to 700 nm": 9.5, "700 to 1350 nm": 3.5}, "mean_interband_ε2_from_800_to_2500_nm": 70}, "structure": {"cell": {"a": 3.642, "c": 7.291}, "sites": [["Mn", "2a", 0, 0, 0], ["Ni", "2b", 0, 0, 0.5], ["Ni", "2c", 0, 0.5, 0.25], ["Ir", "2d", 0, 0.5, 0.75]], "relaxed_in": "r²SCAN", "starting_structure": "a calculated one from the Alexandria database"}, "ground_state": {"method": "r²SCAN", "program": "dft", "energy_above_hull_meV_per_atom": 50, "magnetic_order": "antiferromagnetic"}, "notes_on_the_results": {"notes": ["The free electrons' plasma energy is 3.50 eV (3.8 across c and 2.7 along c). The plasmon is given for light polarised across c, where the crystal conducts best. That polarisation's ε₁ first rises through zero at 9.76 eV, but with an ε₂ of 2.7 that is too damped to count as a plasmon. With such a loss a zero counts only if its width is under a fifth of its energy, and this one's width is 6.49 eV. The lowest zero that is sharp, or has little loss, is the plasmon at 23.11 eV.", "For light polarised across c, the ε₂ of the transitions between bands is already over 1 at 0.3 eV, the lowest energy that is looked at, so no onset is given. A clear window, in which it stays under 1 just above the plasmon, is looked for only where the plasmon lies under 5 eV.", "At 633 nm, by axis, ε is −2.8 + 32i across c and 5.1 + 45i along c.", "The absorption of a small sphere of it in water has no strong, clear peak between 0.5 and 5 eV, but rises to 86 μm² per μm³ by 5 eV. The sphere's plasmon needs ε₁ near −3.5 and a small ε₂.", "From 1.67 eV to 2.01 eV, ε₁ is negative for one polarisation and positive for another, and that is the widest of several such stretches. But to count as hyperbolic it has to be larger in size than ε₂ in both, and no such range is 0.05 eV wide. Within that stretch it comes nearest at 1.75 eV, where ε is −3.2 + 31i across c and 3.8 + 33i along c."]}, "run_times": {"this_property": ["r²SCAN single point with independent-particle optics (8 atoms, 968 k-points, 484-point k-mesh for the optics, 141 bands, k·p interpolation between the k-points, spin-polarised): 4.6 min on 4 vCPUs (AMD EPYC)."]}}